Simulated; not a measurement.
{"formula": "SrIr6In6", "space_group": "Immm", "property": "plasma frequency and Fermi velocity", "method": {"name": "r²SCAN", "program": "The DFT code and BoltzTraP2 26.3.1", "known_error": "In our tests on 28 metals, its plasma frequencies missed the measured ones by 13% in the median and were mostly too high, most of all in the magnets Fe and FeSn, at 1.7 and 2.6 times the measured."}, "notes": ["BoltzTraP2 interpolated the bands from 8092 irreducible k-points. The sums over the Fermi surface are at 300 K, without spin–orbit coupling. The plasma frequency is Drude's, unscreened. All electrons are taken to have one mean free path λ, which isn't calculated. Correlations that make electrons heavier are left out."], "values": {"plasma_frequency_eV": 3.61, "rms_fermi_velocity_1e5_m_per_s": 3.51, "resistivity_times_mean_free_path_1e-16_ohm_m2": 15.5, "lowest_plasma_frequency_eV": 2.33, "highest_plasma_frequency_eV": 5.28, "resistivity_times_mean_free_path_along_best_axis_1e-16_ohm_m2": 8.78, "resistivity_times_mean_free_path_along_worst_axis_1e-16_ohm_m2": 26.6}, "structure": {"cell": {"a": 5.613, "b": 8.992, "c": 9.673}, "sites": [["Sr", "2a", 0, 0, 0], ["Ir", "4h", 0, 0.2565, 0.5], ["Ir", "8k", 0.25, 0.25, 0.25], ["In", "4g", 0, 0.3396, 0], ["In", "4i", 0, 0, 0.3411], ["In", "4j", 0.5, 0, 0.1766]], "relaxed_in": "r²SCAN", "starting_structure": "a calculated one from the Alexandria database"}, "ground_state": {"method": "r²SCAN", "program": "dft", "energy_above_hull_meV_per_atom": 46, "magnetic_order": "none"}, "notes_on_the_results": {"notes": ["The plasma frequency is 5.28 eV along b, 2.42 along a and 2.33 along c, with a root mean square of 3.61. On their own k-mesh, these sums have 0.76 states per eV and atom at the Fermi level.", "The resistivity times λ is 8.78 × 10⁻¹⁶ Ω m² along b, 23.8 along a and 26.6 along c, with a harmonic mean of 15.5."]}, "run_times": {"this_property": ["r²SCAN single point with band energies, 19 runs (13 atoms, 180 k-points): from 12 s (bands at 59 k-points) to 2.0 min (bands at 1,156 k-points) on 16 vCPUs, summing to 18 min.", "BoltzTraP2, band interpolation and Boltzmann transport, 5 runs (13 atoms, 7 bands): from 3 s (59 irreducible k-points) to 46 s (2,811 irreducible k-points) on 4 vCPUs (Intel Xeon), summing to 67 s.", "BoltzTraP2, band interpolation and Boltzmann transport (13 atoms, 7 bands, 8,092 irreducible k-points): 3.4 min on 32 vCPUs (Intel Xeon).", "Together these used 6.6 vCPU-hours."]}}